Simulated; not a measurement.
{"step": "CH3CCHCCH3* → CH3CCHCCH2* + H*", "face": "Al₃Sc(111)", "about": "Part of a network of reactions for the thermal atomic layer deposition of Al3Sc on itself. The slab was cut from the crystal at rev-vdW-DF2's lattice (a = 4.094 Å), and is 7.3 Å thick, with its lowest 50% of atoms held and Al and Sc outermost. In rev-vdW-DF2 it had the lowest surface energy of 9 endings of 5 low-index faces that aren't polar, each in its smallest cell, at chemical potentials midway between those of the film's equilibria with its two neighbouring solids. In rev-vdW-DF2's tests of this slab with Cl, CO and an adatom, a finer k-mesh than the energies' moved an energy of adsorption by up to 0.03 eV (2.3%), a wider cell (where the site was the same) by 0.04 eV (2.8%), and more held layers by 0.11 eV (7.6%), where the percentages are of those energies' mean size.", "method": "Plane-wave PAW DFT in our DFT code. rev-vdW-DF2 made the structures and vibrations, from starts that learned potentials proposed, and r²SCAN+rVV10, optB88-vdW and RPBE are single points on those structures. optB88-vdW is close kin to rev-vdW-DF2, so their agreement shows little, and RPBE has no dispersion, so it binds large fragments too weakly. A star marks what is adsorbed. Each fragment is alone in its cell on a clean face, where a film that grows is crowded and rough. Energies are electronic, with no zero-point energy unless they say so. The slab is Al48Sc16, with its lowest 32 atoms held, in a cell of 1.16 nm² by 25 Å, with a dipole correction. Its k-mesh is 2×2 shifted for structures and 3×3 shifted for energies, which are extrapolated from a Gaussian smearing of 0.2 eV. Each energy had a search for lower electronic states. rev-vdW-DF2's also tested for a magnet, and the other methods have spin only where it found one. Wavenumbers are with the slab held still, so by the reduced mass the stretch of a bond to one of its atoms is too low, by up to about half where that atom is much the lighter. Reactants and products are each at their lowest found, and apart, from runs that aren't among those timed here. Atoms count as bonded within 1.22 times the sum of their covalent radii plus 0.1 Å, and hollows of different stacking aren't told apart.", "search": "The learned potential PET-MAD began 18 scans and 40 guesses with the bonds half made, and refined the lowest, which it also tried at 24 other places. Another learned potential climbed from 32 copies of the lowest tops. DFT tried 2 of the lowest paths, and a lower one may exist. Moves between sites and conformers are taken to be faster than the step. One calculator jumped between all these structures, which is the likely cause of any warning on its trajectory's energy.", "known_errors": ["Against 15 barriers of small molecules on Ru, Rh, Ir and NiAl, derived from measurements (three are those of functionals that match molecular beams, one of them RPBE), the mean absolute error was 0.41 eV (46% of the mean size) in rev-vdW-DF2, 0.50 (55%) in r²SCAN+rVV10, 0.35 (39%) in optB88-vdW and 0.16 (18%) in RPBE. On average rev-vdW-DF2 put the 7 from the gas 0.56 eV (77%) too low, the 5 splittings on the surface 0.29 eV (31%) too low and the 3 recombinations 0.28 eV (22%) too high. In rev-vdW-DF2, 29 differences between them of over 0.2 eV (0.87 on average) were 58% off, and 86% had the right sign. So rev-vdW-DF2 missed our pass mark (0.2 eV and 25%, with differences under 50% off and 85% right in sign). RPBE met it. Trends between faces are barely tested. No measured case had a halogen, a precursor or a large ligand, or was on Mo or a silicide.", "A random 162 steps were searched again on PET-MAD alone, about three times as hard and from another seed. In rev-vdW-DF2 its top was over 0.1 eV lower (about 14% of a typical barrier) in 24, and that much higher in 11. Only 10 of the lower ones were converged saddles that lead to the products, and those were at most 0.5 eV lower.", "As a test of the program alone, VASP made r²SCAN+rVV10 single points on the same structures for 1099 steps of smaller fragments without spin. Its barriers differed from our DFT code's by a mean 0.004 eV (0.6% of their mean size), and by at most 0.03."], "outcome": "The top is a saddle that was converged on DFT's forces, with a negative curvature along its mode. DFT relaxations from its two sides gave the structures before and after it. Those could stop at 0.05 eV/Å, so either may be a shelf and no true minimum.", "top_above_the_reactants_eV": {"rev-vdW-DF2": 0.95, "r²SCAN+rVV10": 1.02, "optB88-vdW": 0.95, "RPBE": 1.03, "range": "0.08 eV, 8% of their mean size (0.07 eV without RPBE)"}, "reaction_energy_eV": {"rev-vdW-DF2": 0.43, "r²SCAN+rVV10": 0.46, "optB88-vdW": 0.4, "RPBE": 0.52, "range": "0.12 eV, 27% of their mean size (0.06 eV without RPBE)", "signs": "agree"}, "rates": {"about": "By transition-state theory, at kT/h over the highest in free energy of the top and the two sides, with no tunnelling, diffusion or count of equivalent paths. Where two fragments meet, a constant is per site, and is to be multiplied by both coverages. The adsorbate's atoms vibrate harmonically on a rigid slab, with imaginary modes and those under 50 cm⁻¹ raised to that, which understates the entropy of what is loosely bound.", "°C": [200, 300, 400], "forward": {"rev-vdW-DF2_zero_point_change_to_the_top_eV": -0.16, "rev-vdW-DF2_prefactor_over_the_top_at_300_°C_per_s": "3.1e+12", "log10_rate_constant_per_s": {"rev-vdW-DF2": [4.1, 5.6, 6.7], "r²SCAN+rVV10": [3.3, 4.9, 6.1], "optB88-vdW": [4.0, 5.6, 6.6], "RPBE": [3.2, 4.9, 6.1], "range": [0.9, 0.7, 0.6], "range_without_RPBE": [0.8, 0.7, 0.6]}}, "backward": {"rev-vdW-DF2_zero_point_change_to_the_top_eV": -0.02, "rev-vdW-DF2_prefactor_over_the_top_at_300_°C_per_s": "8.1e+12", "log10_rate_constant_per_s": {"rev-vdW-DF2": [7.6, 8.5, 9.2], "r²SCAN+rVV10": [7.0, 8.1, 8.8], "optB88-vdW": [7.1, 8.2, 8.9], "RPBE": [7.6, 8.6, 9.2], "range": [0.6, 0.5, 0.4], "range_without_RPBE": [0.6, 0.4, 0.4]}}}, "in_rev-vdW-DF2": {"apart": {"CH3CCHCCH3*": "C to 1 Sc (×2); H to 1 Sc (×2); C to 2 Al and 1 Sc (×2); C to 1 Al", "CH3CCHCCH2*": "C to 1 Sc (×2); C to 1 Al and 1 Sc; C to 1 Al; C to 2 Al and 1 Sc; H to 1 Sc", "H*": "H to 2 Al and 1 Sc"}, "along_the_path": {"before": {"eV_against_the_top_on_the_structures_mesh": -0.96, "parting_C1–H4_Å": 1.12, "bonded": "C to 1 Sc (×2); H to 1 Sc (×2); C to 2 Al and 1 Sc (×2); C to 1 Al"}, "top": {"eV_against_the_top_on_the_structures_mesh": 0.0, "parting_C1–H4_Å": 1.73, "bonded": "C to 1 Sc (×2); H to 1 Sc (×2); C to 1 Al and 1 Sc; C to 1 Al; C to 2 Al and 1 Sc"}, "after": {"eV_against_the_top_on_the_structures_mesh": -0.35, "parting_C1–H4_Å": 2.55, "bonded": "C to 1 Sc (×2); H to 1 Al and 1 Sc; C to 1 Al and 1 Sc; C to 1 Al; C to 2 Al and 1 Sc; H to 1 Sc"}}, "at_the_top": {"bonds_to_the_slab_Å": {"C1–Sc(s)": [2.48], "H4–Sc(s)": [1.93], "C5–Al(s)": [2.02], "C5–Sc(s)": [2.42], "C6–Al(s)": [2.3], "C8–Al(s)": [2.15, 2.15], "C8–Sc(s)": [2.45], "C9–Sc(s)": [2.63], "H11–Sc(s)": [2.15]}, "own_bonds_Å": {"C1–C5": 1.44, "C5–C6": 1.43, "C6–C8": 1.45, "C8–C9": 1.53}, "bader_charge_e": -2.66, "bader_charges_e": {"C1": -0.17, "C5": -0.8, "C6": -0.22, "C8": -1.08, "C9": -0.02}, "work_function_eV": {"clean": 4.43, "with_it": 3.95}, "d_band_centre_of_the_bonded_atoms_when_clean_eV": 1.95, "largest_move_of_a_slab_atom_Å": 0.29, "wavenumbers_cm-1": "1057i 133 148 187 209 243 285 299 327 365 389 433 524 534 806 848 917 970 977 993 1062 1131 1148 1249 1344 1358 1385 1400 1415 1511 2712 2918 2931 2952 2981 3041", "structure_Å": "C1 0.00 0.00 2.18; H2 0.65 0.36 2.99; H3 -1.07 0.13 2.39; H4 -0.20 1.47 1.29; C5 0.38 -1.20 1.47; C6 1.52 -1.95 1.88; H7 2.00 -1.59 2.81; C8 2.08 -3.19 1.37; C9 3.01 -3.83 2.40; H10 3.61 -3.08 2.94; H11 3.76 -4.59 2.03; H12 2.42 -4.41 3.13; Sc(s) 0.82 0.59 -0.09; Al(s) -0.73 -1.93 -0.04; Al(s) 2.52 -1.76 -0.18; Sc(s) 3.68 -4.32 -0.10; Al(s) 0.79 -4.34 0.09"}}, "run_times": ["a search for a fragment's poses with the learned potential PET-MAD (76 atoms): 563 s on 16 vCPUs (Intel Xeon).", "a search for a step's saddles with the learned potential PET-MAD (76 atoms): 759 s on 16 vCPUs (Intel Xeon).", "rev-vdW-DF2 search for a saddle and its ends in our DFT code, with the learned potential PET-MAD choosing the steps (76 atoms): 513 s on 16 vCPUs (Intel Xeon).", "rev-vdW-DF2 relaxation of a slab in our DFT code (64 atoms): 17 s on 16 vCPUs (AMD EPYC).", "rev-vdW-DF2 single point on a slab in our DFT code, with a search for lower electronic states, 3 runs (64 to 76 atoms): 14 to 205 s each on 16 vCPUs (AMD EPYC, Intel Xeon).", "r²SCAN+rVV10 single point on a slab in our DFT code, with a search for lower electronic states, 2 runs (64 to 76 atoms): 59 to 169 s each on 16 vCPUs (AMD EPYC, Intel Xeon).", "optB88-vdW single point on a slab in our DFT code, with a search for lower electronic states, 2 runs (64 to 76 atoms): 23 to 27 s each on 16 vCPUs (AMD EPYC).", "RPBE single point on a slab in our DFT code, with a search for lower electronic states, 2 runs (64 to 76 atoms): 12 to 66 s each on 16 vCPUs (AMD EPYC, Intel Xeon).", "searches for saddles and their ends with a learned potential, and not DFT (76 atoms): 7 s on one shared H100.", "rev-vdW-DF2 force constants of an adsorbate by finite differences in our DFT code, 2 runs (76 atoms): 438 to 503 s each on 16 vCPUs (AMD EPYC, Intel Xeon)."]}